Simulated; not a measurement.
{"molecule": "SiCl2(OSiH3)", "what": "The cross section and rate for the ionisation of dichloro(siloxo)silicon by electrons, with its polarisability, in the gas", "formula": "H3Cl2OSi2", "ligands": {"OSiH3": "siloxo"}, "about": "Each species is calculated as one molecule in vacuum, in its lowest form found. Molecules are chosen to fill series, and some have never been made.", "series": ["The ions of MCl2(OSiH3), in the gas", "The ions of Si(OSiH3)X2, in the gas", "The ions of SiCl2X, in the gas", "The ions of SiClₙ(OSiH3), in the gas"], "method": {"structure": "The lowest form found of the neutral, a doublet, from starts that the learned potential OrbMol-v2 proposed. It was relaxed in ωB97X-D3(BJ), in PySCF.", "cross_section": "The binary-encounter-Bethe (BEB) model of Kim and Rudd (Phys. Rev. A 50, 3954), a formula with no fitted constant, on the binding and kinetic energies of Hartree–Fock orbitals from PySCF 2.15.1. Those are in def2-TZVP. The level with the largest share (94%) of the orbital that ωB97X-D3(BJ)'s ion lacks is moved to ωB97M-V's vertical ionisation energy, as is any that lies above that, and the others keep Hartree–Fock's energies, which are often too deep. The rates depend strongly on those levels, so they're rougher than the peak. It's the total over all the ions that a collision gives, but leaves out excitation followed by autoionisation. Orbitals of like energies are listed together. Atoms beyond Ne have that basis uncontracted, and SBKJC core potentials, after Huo and Kim (Chem. Phys. Lett. 319, 576). Ionisation from those cores is left out.", "on_G₀W₀'s_levels": "The same sum, on ωB97X-D3(BJ)'s orbitals in that basis, with their binding energies from PySCF's G₀W₀ (density-fitted, by analytic continuation), and with no level moved. Each estimates a band of the photoelectron spectrum, without spin–orbit coupling, though beyond about 20 eV a real band often breaks up into satellites. Levels that DFT puts deeper than 40 eV only keep DFT's energies, and are marked so. A level's make-up is Löwdin's, in the free atoms' orbitals. Each spin has levels of its own, which only roughly stand for the ion's multiplets.", "dipole_and_polarisability": "ωB97M-V without its VV10 term, in PySCF, with all electrons in x2c-TZVPPall and diffuse functions. The polarisability is the electronic part alone, from the dipole in small static fields."}, "checks_against_measurements": ["On 13 measured peak cross sections of main-group molecules (etchants, CO2 and halides of Si, Ga, Ge and Sn), BEB on Hartree–Fock's levels is off by a mean of 1.54 Å² (20.6%), and it misses the limits that were set beforehand (20% in values, 50% in their differences, and 85% of those with the right sign). Its mean signed error is -9.8%, and its largest is 3.71 Å². Its differences between related molecules are 38% off, and 10 of the 11 that are clearly not zero have the right sign. On those 13, BEB on G₀W₀'s levels is off by 22.7%, and misses the limits too. On 7 more (alcohols, oxides of nitrogen and C2H2), which are too few to judge, the two are off by 12.5% and 20.6%, or 16.1% and 19.5% with a rough value for SiMe4.", "The rates, and the cross sections away from the peak, aren't checked.", "On 240 measured photoelectron bands up to 20 eV, of 50 small closed-shell molecules with no metal (matched in order), G₀W₀ is off by a mean of 0.24 eV (1.6%) and at most 1.0 eV, which passes the limit of 3% that was set beforehand. On 58 measured first bands of closed shells, many with heavy atoms, G₀W₀ is off by a mean of 0.15 eV (1.3%) and at most 0.5 eV, which passes the limit of 3% that was set beforehand. Radicals' aren't checked.", "On 16 measured polarisabilities (of hydrides, halides, three metallocenes and OsO4), ωB97M-V is off by a mean of 0.31 Å³ (3.6%), which passes the limit of 6% that was set beforehand, as do its trends. It had no case like this one, so this counts as unchecked."], "vertical_ionisation_energy_eV": {"ωB97M-V": 8.72, "PBE0-D3(BJ)": 8.88, "r²SCAN-D4": 8.86, "B2GP-PLYP-D3(BJ)": 8.81, "CCSD(T)": 8.83}, "Hartree–Fock_orbitals_[binding_eV,kinetic_eV,electrons]": [[10.0, 23.1, 1, "moved to the ionisation energy"], [12.7, 25.5, 3], [13.0, 26.6, 3], [13.2, 21.9, 2], [13.6, 21.7, 3], [14.1, 21.5, 1], [14.5, 26.5, 1], [14.9, 28.5, 1], [16.0, 39.1, 1], [16.6, 35.2, 3], [16.6, 41.6, 1], [16.9, 32.3, 1], [18.3, 24.6, 1], [18.7, 20.5, 1], [21.7, 32.5, 2], [29.9, 14.8, 2], [30.6, 14.1, 2], [37.2, 70.4, 2], [560.1, 794.3, 2]], "BEB_cross_section_Å²": {"10 eV": 0.144, "12 eV": 0.365, "15 eV": 1.51, "20 eV": 4.68, "30 eV": 9.29, "50 eV": 13.0, "70 eV": 13.7, "100 eV": 13.2, "200 eV": 10.3, "500 eV": 5.95, "1000 eV": 3.58}, "its_peak": {"eV": 72, "Å²": 13.7}, "BEB_rate_coefficient_for_Maxwellian_electrons_m³_per_s": {"kT = 2 eV": {"value": 2.8e-16, "with_the_methods'_highest_and_lowest_ionisation_energies": [2.6e-16, 2.8e-16]}, "kT = 3 eV": {"value": 2.3e-15, "with_the_methods'_highest_and_lowest_ionisation_energies": [2.3e-15, 2.3e-15]}, "kT = 5 eV": {"value": 1.6e-14, "with_the_methods'_highest_and_lowest_ionisation_energies": [1.6e-14, 1.6e-14]}, "kT = 10 eV": {"value": 9.1e-14, "with_the_methods'_highest_and_lowest_ionisation_energies": [9.1e-14, 9.1e-14]}}, "on_G₀W₀'s_levels": {"G₀W₀_levels_[binding_eV,kinetic_eV,electrons,make-up]": [[9.2, 24.1, 1, "34% Si 3p, 29% Cl 3p"], [12.0, 28.6, 3, "72% Cl 3p"], [12.3, 30.4, 3, "37% Cl 3p, 27% H 1s"], [12.6, 22.8, 2, "54% Cl 3p, 27% H 1s"], [12.9, 21.8, 3, "77% Cl 3p"], [13.3, 21.4, 1, "73% Cl 3p"], [13.9, 28.6, 2, "55% Cl 3p"], [14.6, 37.9, 1, "56% O 2p, 22% Si 3p"], [14.9, 38.3, 1, "57% O 2p, 24% Si 3p"], [15.2, 33.7, 2, "40% O 2p, 30% Cl 3p"], [15.6, 31.7, 2, "32% Cl 3p, 28% O 2p"], [17.1, 22.4, 1, "25% Cl 3p, 25% Si 3s"], [17.3, 19.9, 1, "30% Si 3s, 27% Cl 3p"], [19.8, 29.9, 2, "47% O 2p, 31% Si 3s"], [25.4, 15.0, 2, "86% Cl 3s"], [26.0, 14.6, 2, "79% Cl 3s"], [31.6, 70.3, 2, "74% O 2s"], [523.7, 793.8, 2, "100% O 1s", "DFT's"]], "BEB_cross_section_Å²": {"10 eV": 0.0777, "12 eV": 0.274, "15 eV": 1.91, "20 eV": 5.58, "30 eV": 10.6, "50 eV": 14.5, "70 eV": 15.2, "100 eV": 14.5, "200 eV": 11.3, "500 eV": 6.47, "1000 eV": 3.88}, "its_peak": {"eV": 70, "Å²": 15.2}, "BEB_rate_coefficient_for_Maxwellian_electrons_m³_per_s": {"kT = 2 eV": 2.9e-16, "kT = 3 eV": 2.7e-15, "kT = 5 eV": 1.9e-14, "kT = 10 eV": 1e-13}, "agreement": "Its first level, at 9.19 eV, is 5% above ωB97M-V's vertical ionisation energy. Its peak is 11% above that on Hartree–Fock's levels, and its rate at kT = 3 eV is 15% above theirs."}, "in_ωB97M-V": {"dipole_moment_D": 1.32, "mean_polarisability_Å³": 12.4}, "atoms_in_ωB97X-D3(BJ)_Å": "Si 0.000 0.000 0.000; Cl -1.016 -1.590 0.790; Cl -0.454 1.690 1.081; Si 2.962 0.486 0.641; O 1.589 -0.280 0.114; H 2.934 0.577 2.117; H 4.112 -0.327 0.195; H 3.031 1.842 0.051", "run_times": ["ωB97X-D3(BJ) relaxations of a neutral species, with its vibrations, and its single points in four functionals and with spin–orbit coupling, and its ions at that structure, its Hartree–Fock orbitals and its dipole in small fields, in PySCF (8 atoms): 778 s on 4 vCPUs (AMD EPYC).", "ωB97X-D3(BJ) single points of a neutral and its cation, with the neutral's Hartree–Fock orbitals and G0W0 levels, in PySCF (8 atoms): 92 s on 4 vCPUs (Intel Xeon)."]}